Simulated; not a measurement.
{"formula": "Ru2AlGe", "space_group": "P4/mmm", "property": "Bader charges", "method": {"name": "r²SCAN, with Bader's analysis of the density", "program": "our DFT code", "known_error": "In our tests on over 100 crystals, our DFT code's and VASP's mean charges of an element differed by 0.01 e in the median, and by about 0.3 e at most, in perchlorates, where our DFT code's match a calculation with all the electrons."}, "notes": ["A Bader charge is not an oxidation state: in a salt it's usually smaller, and in an alloy it also counts how the atoms share the space.", "Our own script averages the atoms' charges, and gives any maximum of the density on a bond between two like atoms of a non-metal or metalloid to those atoms.", "Electrons between the atoms, as in an electride, count as an atom's unless the density has a maximum there."], "caution": "The crystal's structure or ground state is in some doubt; see the notes after the results.", "values": {"mean_charges_e": {"Ru": -1.23, "Al": 2.06, "Ge": 0.4}, "mean_basin_volumes_Å3": {"Ru": 18.3, "Al": 5.1, "Ge": 11.7}}, "structure": {"cell": {"a": 2.992, "c": 5.965}, "sites": [["Ru", "2g", 0, 0, 0.2565], ["Al", "1c", 0.5, 0.5, 0], ["Ge", "1d", 0.5, 0.5, 0.5]], "relaxed_in": "r²SCAN", "starting_structure": "a calculated one from the Open Quantum Materials Database"}, "ground_state": {"method": "r²SCAN", "program": "our DFT code", "energy_above_hull_meV_per_atom": 15, "magnetic_order": "none"}, "notes_on_the_results": {"notes": ["The remaining notes are on the crystal's structure and ground state.", "Another structure of this formula, one from the Materials Project in space group Fm-3m, lies 5 meV per atom below the crystal."]}, "run_times": {"this_property": ["Our DFT code, r²SCAN single point with Bader charges (4 atoms, 3,872 k-points): 30 s on 4 vCPUs (Intel Xeon)."]}}